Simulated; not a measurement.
{"formula": "C18H32MnN2O8P2", "space_group": "P-1", "property": "band gap and magnetic moments under pressure", "method": {"name": "r²SCAN+rVV10, from cells of slightly less and more volume with the shape and atoms relaxed, at 0 K", "program": "dft", "known_error": "In our tests of r²SCAN on nine mostly stiff crystals without moments, the gap's dE/d ln V was on average 1.0 eV from the measured one and its dE/dP 7 meV per GPa, though a soft crystal's error per GPa can be many times that, and those tests say nothing of a magnet's slopes."}, "notes": ["Its molecules, chains or layers are only weakly bound to one another, so the modulus, and any slope per GPa, is rough.", "The remaining notes are on the crystal's structure and ground state.", "Without a U, the gap in r²SCAN+rVV10 of a compound with moments on an open d shell can be several times too narrow.", "r²SCAN+rVV10 can choose the wrong magnetic order, or give one to a crystal that really has none."], "caution": "The crystal's structure or ground state is in some doubt; see the notes after the results.", "values": {"gap_slope_with_pressure_meV_per_GPa": -125, "gap_slope_with_log_volume_eV": 1.95, "least_direct_gap_slope_with_log_volume_eV": 2.03, "log_moment_slope_with_log_volume": -0.01, "hydrostatic_bulk_modulus_GPa": 15.6}, "structure": {"cell": {"a": 6.561, "b": 8.665, "c": 10.166, "alpha": 78.41, "beta": 84.64, "gamma": 80.74}, "sites": [["N", "2i", 0.1971, 0.9823, 0.8096], ["H", "2i", 0.0271, 0.0884, 0.2838], ["H", "2i", 0.0227, 0.5227, 0.8123], ["H", "2i", 0.032, 0.5389, 0.636], ["H", "2i", 0.0251, 0.2871, 0.0374], ["H", "2i", 0.0766, 0.349, 0.7416], ["H", "2i", 0.1712, 0.9213, 0.4972], ["H", "2i", 0.1885, 0.7221, 0.3866], ["H", "2i", 0.2587, 0.2479, -0.0084], ["H", "2i", 0.2699, 0.5279, 0.4763], ["H", "2i", 0.3184, 0.5113, 0.9571], ["H", "2i", 0.3126, 0.2975, 0.3676], ["H", "2i", 0.3453, 0.3167, 0.191], ["H", "2i", 0.3373, 0.9379, 0.32], ["H", "2i", 0.4465, 0.0466, 0.8857], ["H", "2i", 0.4527, 0.6357, 0.3747], ["H", "2i", 0.5337, 0.3715, 0.2802], ["Mn", "1a", 0, 0, 0], ["C", "2i", 0.0152, 0.5327, 0.2679], ["C", "2i", 0.1256, 0.9476, 0.7015], ["C", "2i", 0.2385, 0.9533, 0.5792], ["C", "2i", 0.2475, 0.5397, 0.2642], ["C", "2i", 0.2932, 0.6115, 0.3821], ["C", "2i", 0.3681, 0.3718, 0.2751], ["C", "2i", 0.3879, 0.021, 0.7974], ["C", "2i", 0.4371, 0.9966, 0.5644], ["C", "2i", 0.4891, 0.9703, 0.3213], ["P", "2i", 0.3278, 0.6655, 0.1075], ["O", "2i", 0.1407, 0.2002, 0.0419], ["O", "2i", 0.2296, 0.8354, 0.1074], ["O", "2i", 0.2325, 0.6062, 0.9908], ["O", "2i", 0.4377, 0.3612, 0.9116]], "relaxed_in": "r²SCAN+rVV10", "starting_structure": "a measured one from the Crystallography Open Database"}, "ground_state": {"method": "r²SCAN+rVV10", "program": "dft", "energy_above_hull_meV_per_atom": 115, "band_gap_eV": 0.79, "magnetic_order": "ferromagnetic", "kind_of_order_is_decided_in_this_method": false}, "notes_on_the_results": {"notes": ["With 2% less and more volume (steps of 0.02 in ln V), and the shape and atoms relaxed, in the same magnetic order, the pressure changes by +0.34 and −0.28 GPa, which is a bulk modulus of 15.6 GPa. Each 1% of volume changes a by 0.29%, b by 0.32% and c by 0.48%, and the angles too.", "The r²SCAN+rVV10 gap changes by −40 meV when squeezed and by +37 meV when stretched, so dE/d ln V is 1.95 eV and dE/dP is −124.8 meV per GPa.", "The least direct gap changes by −42 meV when squeezed and by +39 meV when stretched, so its dE/d ln V is 2.03 eV and its dE/dP is −130.1 meV per GPa.", "The integral of the spin density's size, which is 0.08 μB per atom, changes by +0.02% when squeezed and by −0.02% when stretched, so d ln m/d ln V is −0.01. The net moment doesn't change.", "The remaining notes are on the crystal's structure and ground state.", "Its volume ends 7% smaller than in the measured structure from which it began. The calculation leaves out thermal and zero-point expansion.", "The magnetic order is undecided, since the lowest states are too close to rank with confidence."]}, "run_times": {"this_property": ["r²SCAN+rVV10 relaxation in a fixed cell, 11 runs (63 atoms, 80 k-points, spin-polarised): from 66 s (2 steps) to 3.1 min (8 steps) on 16 vCPUs (AMD EPYC), summing to 24 min.", "r²SCAN+rVV10 single point with band energies, 3 runs (63 atoms, 80 k-points, bands at 82 k-points, spin-polarised): 61 to 98 s each on 16 vCPUs (AMD EPYC), summing to 3.8 min.", "Together these used 7.5 vCPU-hours."]}}